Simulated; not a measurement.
{"formula": "Ba2Pt3AgZn4", "space_group": "P-4m2", "property": "Bader charges", "method": {"name": "r²SCAN, with Bader's analysis of the density", "program": "our DFT code", "known_error": "In our tests on over 100 crystals, our DFT code's and VASP's mean charges of an element differed by 0.01 e in the median, and by about 0.3 e at most, in perchlorates, where our DFT code's match a calculation with all the electrons."}, "notes": ["Sites are numbered by element in the order of the structure's list, and are given only where an element's atoms differ by 0.05 e or more.", "A Bader charge is not an oxidation state: in a salt it's usually smaller, and in an alloy it also counts how the atoms share the space.", "Our own script averages the atoms' charges, and gives any maximum of the density on a bond between two like atoms of a non-metal or metalloid to those atoms.", "Electrons between the atoms, as in an electride, count as an atom's unless the density has a maximum there.", "The values leave out spin–orbit coupling."], "values": {"mean_charges_e": {"Ba": 1.31, "Pt": -1.18, "Ag": -0.28, "Zn": 0.3}, "charges_of_unlike_sites_e": {"Pt1": -1.06, "Pt2": -1.24, "Zn1": 0.34, "Zn2": 0.36, "Zn3": 0.25}, "mean_basin_volumes_Å3": {"Ba": 24.6, "Pt": 27.1, "Ag": 21.0, "Zn": 15.0}}, "structure": {"cell": {"a": 4.521, "c": 10.36}, "sites": [["Ba", "2g", 0, 0.5, 0.2512], ["Pt", "1a", 0, 0, 0], ["Pt", "2g", 0, 0.5, 0.6238], ["Ag", "1b", 0.5, 0.5, 0], ["Zn", "1c", 0.5, 0.5, 0.5], ["Zn", "1d", 0, 0, 0.5], ["Zn", "2g", 0, 0.5, 0.8729]], "relaxed_in": "r²SCAN", "starting_structure": "a calculated one from the Alexandria database"}, "ground_state": {"method": "r²SCAN", "program": "our DFT code", "energy_above_hull_meV_per_atom": 27, "magnetic_order": "none"}, "run_times": {"this_property": ["Our DFT code, r²SCAN single point with Bader charges (10 atoms, 432 k-points): 44 s on 4 vCPUs (AMD EPYC)."]}}